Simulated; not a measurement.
{"material": "Ru(0001) on VB(111) (CrB structure)", "family": "metal films on borides", "design": {"metal": "Ru(0001)", "substrate": "VB(111)"}, "interface": "Ru(0001) on VB(111) (CrB structure)", "metal_structure": "hcp", "model": "A clean film on a clean face, at 0 K. It is strained to a common cell with at least six of its atoms to a layer, and never to a smaller one or a multiple of that, even where the two lattices match, so it usually meets the face at many different sites. The work of adhesion is the work to part them, or twice the metal's surface energy if that is less. The contact angle follows from it by the Young–Dupré equation.", "method": "r²SCAN+rVV10 with PAW at 450 eV, in the DFT code. The learned potential PET-MAD searched for the face's reconstruction and the film's placing, and DFT relaxed the lowest that it found, with the ceramic's lower half held and the film's outer layers rigid. There is no dipole correction. Each material's crystal and surface energy, and an insulator's band edges, were calculated once beforehand, and aren't among this design's timed runs.", "check_against_measurements": {"summary": "The work of adhesion was compared with published wetting, mostly read at second hand (Samsonov 1973, Passerone 2006 and 2007, and others). Nearly all is of liquid drops, whose works were divided by 0.78, the median ratio of the liquids' measured tensions to the calculated surface energies. On 18 pairs, changes were 1.21 J/m² off, against 1.36 for predicting none. All 18 were calculated to wet fully, though 13 were measured at over 90°, perhaps on oxidised faces. Each value is then twice the metal's surface energy, whatever the substrate. With one disputed pair, Cu on TiB₂, the method is no better than predicting no change. The height is unchecked. Those pairs are all on TiB₂, ZrB₂ and HfB₂, so the other borides are unchecked, as are films of Sb, Bi and compounds.", "properties": {"work of adhesion": {"bar": "missed, with an error in a change of 1.21 J/m² where at most 0.45 was allowed, and 55% of signs right where 80% were needed", "least_change_taken_as_resolved": "1.3 J/m²"}}}, "known_limit": "The work to part is the strained film's, while the metal's surface energy is the unstrained one. The contact angle, the cap on the work of adhesion and any interface energy therefore mix the two, and may be biased where the strain changes the film's area by over 5%, as it does in this cell. The size of that bias wasn't calculated.", "work_of_adhesion_J_per_m2": 5.21, "work_to_part_J_per_m2": 5.21, "work_to_part_before_sides_relax_J_per_m2": 5.87, "work_to_part_by_PET_MAD_J_per_m2": 4.29, "contact_angle_degrees": 53, "metal_surface_energy_J_per_m2": 3.24, "ceramic_surface_energy_mean_of_both_faces_J_per_m2": 3.82, "first_layer_above_highest_ceramic_atom_angstrom": 1.74, "first_layer_to_nearest_ceramic_atom": {"Ru–B": {"least_angstrom": 2.06, "mean_angstrom": 2.42}, "Ru–V": {"least_angstrom": 2.35, "mean_angstrom": 2.56}}, "in_the_top_angstrom_of_a_cell_of_the_bare_face": "2 B and 2 V", "area_angstrom2": 69.9, "film_principal_strains": [-0.0323, -0.0432], "angle_as_laid_between_film_shortest_in_plane_bond_and_face_shortest_repeat_degrees": 7.7, "k_mesh": [5, 2, 1], "crystals": ["VB is indexed in Cmcm, with a = 3.025 Å, b = 7.993 Å, c = 2.954 Å, as DFT relaxed it. It started from the Crystallography Open Database's entry 2107291, which PET-MAD relaxed first."], "structure_relaxed_by_PET_MAD": {"cell_angstrom": [[-3.203, 4.091, 0.0], [-10.688, -8.181, 0.0], [0.0, 0.0, 28.274]], "elements": ["B", "B", "B", "B", "V", "V", "V", "V", "V", "V", "V", "V", "B", "B", "B", "B", "B", "B", "B", "B", "V", "V", "V", "V", "V", "V", "V", "V", "B", "B", "B", "B", "B", "B", "B", "B", "V", "V", "V", "V", "V", "V", "V", "V", "B", "B", "B", "B", "B", "B", "B", "B", "V", "V", "V", "V", "V", "V", "V", "V", "B", "B", "B", "B", "B", "B", "B", "B", "V", "V", "V", "V", "V", "V", "V", "V", "B", "B", "B", "B", "Ru", "Ru", "Ru", "Ru", "Ru", "Ru", "Ru", "Ru", "Ru", "Ru", "Ru", "Ru", "Ru", "Ru", "Ru", "Ru", "Ru", "Ru", "Ru", "Ru", "Ru", "Ru", "Ru", "Ru", "Ru", "Ru", "Ru", "Ru", "Ru", "Ru", "Ru", "Ru", "Ru", "Ru", "Ru", "Ru", "Ru", "Ru", "Ru", "Ru", "Ru", "Ru", "Ru", "Ru", "Ru", "Ru", "Ru", "Ru"], "positions_angstrom": [[-8.516, -0.472, 5.5], [-9.587, -4.562, 5.5], [-3.172, 3.619, 5.5], [-4.243, -0.472, 5.5], [-5.368, -2.404, 5.672], [-9.641, -2.404, 5.672], [-10.712, -6.495, 5.672], [-4.297, 1.686, 5.672], [-7.436, -4.029, 6.098], [-11.709, -4.029, 6.098], [-2.092, 0.062, 6.098], [-6.365, 0.062, 6.098], [-7.548, -1.814, 6.079], [-8.618, -5.905, 6.079], [-2.204, 2.276, 6.079], [-3.275, -1.814, 6.079], [-8.468, -2.63, 7.49], [-9.539, -6.721, 7.49], [-3.124, 1.46, 7.49], [-4.195, -2.63, 7.49], [-8.579, -0.424, 7.68], [-9.65, -4.514, 7.68], [-3.235, 3.667, 7.68], [-4.306, -0.424, 7.68], [-6.374, -2.068, 8.067], [-10.647, -2.068, 8.067], [-11.718, -6.159, 8.067], [-5.303, 2.022, 8.067], [-7.543, -3.944, 8.267], [-11.816, -3.944, 8.267], [-2.199, 0.146, 8.267], [-6.472, 0.146, 8.267], [-7.41, -0.676, 9.541], [-8.481, -4.767, 9.541], [-12.754, -4.767, 9.541], [-3.137, -0.676, 9.541], [-8.58, -2.555, 9.714], [-9.651, -6.646, 9.714], [-3.236, 1.535, 9.714], [-4.307, -2.555, 9.714], [-5.304, -0.115, 10.132], [-6.375, -4.191, 10.149], [-10.646, -4.2, 10.132], [-1.023, -0.109, 10.122], [-6.474, -1.987, 10.316], [-10.744, -1.987, 10.306], [-11.808, -6.085, 10.301], [-5.4, 2.094, 10.288], [-7.421, -2.793, 11.619], [-11.695, -2.81, 11.583], [-2.055, 1.27, 11.586], [-6.339, 1.28, 11.586], [-7.506, -0.589, 11.79], [-8.587, -4.68, 11.767], [-12.84, -4.708, 11.767], [-3.213, -0.616, 11.754], [-5.313, -2.232, 12.222], [-9.592, -2.23, 12.211], [-10.655, -6.337, 12.218], [-4.215, 1.833, 12.142], [-5.401, -0.034, 12.345], [-6.488, -4.101, 12.377], [-10.767, -4.129, 12.342], [-1.113, -0.049, 12.326], [-6.324, -0.828, 13.684], [-7.427, -4.945, 13.639], [-11.683, -4.97, 13.68], [-2.001, -0.892, 13.619], [-7.554, -2.73, 13.891], [-11.814, -2.732, 13.782], [-2.129, 1.272, 13.819], [-6.386, 1.37, 13.822], [-8.504, -0.216, 14.215], [-9.638, -4.379, 14.168], [-3.111, 3.741, 14.149], [-4.168, -0.319, 14.108], [-5.418, -2.121, 14.476], [-9.675, -2.17, 14.402], [-10.78, -6.29, 14.474], [-4.238, 1.874, 14.232], [-12.778, -5.807, 16.276], [-14.468, -3.704, 16.32], [-15.396, -6.161, 16.246], [-16.534, -8.552, 15.909], [-16.965, -4.111, 16.327], [-18.011, -6.48, 16.239], [-18.963, -8.959, 16.512], [-19.91, -11.262, 16.346], [-20.501, -6.869, 16.368], [-21.494, -9.172, 15.809], [-22.447, -11.679, 16.154], [-24.01, -9.606, 16.39], [-13.007, -4.328, 18.448], [-14.609, -2.291, 18.516], [-15.583, -4.703, 18.47], [-16.561, -7.103, 18.401], [-13.983, -6.722, 18.381], [-18.17, -5.026, 18.445], [-19.122, -7.423, 18.505], [-20.142, -9.825, 18.547], [-17.501, -9.484, 18.507], [-21.713, -7.794, 18.445], [-22.65, -10.175, 18.416], [-21.096, -12.204, 18.465], [-12.78, -5.841, 20.646], [-14.381, -3.796, 20.646], [-15.362, -6.182, 20.646], [-16.343, -8.568, 20.646], [-16.963, -4.136, 20.646], [-17.944, -6.523, 20.646], [-18.924, -8.909, 20.646], [-19.905, -11.295, 20.646], [-20.526, -6.864, 20.646], [-21.506, -9.25, 20.646], [-22.487, -11.636, 20.646], [-24.088, -9.591, 20.646], [-12.987, -4.364, 22.774], [-14.588, -2.319, 22.774], [-15.569, -4.705, 22.774], [-16.549, -7.091, 22.774], [-13.967, -6.75, 22.774], [-18.151, -5.046, 22.774], [-19.131, -7.432, 22.774], [-20.112, -9.818, 22.774], [-17.53, -9.477, 22.774], [-21.713, -7.773, 22.774], [-22.694, -10.159, 22.774], [-21.093, -12.204, 22.774]]}, "structure_relaxed_by_DFT": {"cell_angstrom": [[-3.203, 4.091, 0.0], [-10.688, -8.181, 0.0], [0.0, 0.0, 28.274]], "elements": ["B", "B", "B", "B", "V", "V", "V", "V", "V", "V", "V", "V", "B", "B", "B", "B", "B", "B", "B", "B", "V", "V", "V", "V", "V", "V", "V", "V", "B", "B", "B", "B", "B", "B", "B", "B", "V", "V", "V", "V", "V", "V", "V", "V", "B", "B", "B", "B", "B", "B", "B", "B", "V", "V", "V", "V", "V", "V", "V", "V", "B", "B", "B", "B", "B", "B", "B", "B", "V", "V", "V", "V", "V", "V", "V", "V", "B", "B", "B", "B", "Ru", "Ru", "Ru", "Ru", "Ru", "Ru", "Ru", "Ru", "Ru", "Ru", "Ru", "Ru", "Ru", "Ru", "Ru", "Ru", "Ru", "Ru", "Ru", "Ru", "Ru", "Ru", "Ru", "Ru", "Ru", "Ru", "Ru", "Ru", "Ru", "Ru", "Ru", "Ru", "Ru", "Ru", "Ru", "Ru", "Ru", "Ru", "Ru", "Ru", "Ru", "Ru", "Ru", "Ru", "Ru", "Ru", "Ru", "Ru"], "positions_angstrom": [[-8.516, -0.472, 5.5], [-9.587, -4.562, 5.5], [-3.172, 3.619, 5.5], [-4.243, -0.472, 5.5], [-5.368, -2.404, 5.672], [-9.641, -2.404, 5.672], [-10.712, -6.495, 5.672], [-4.297, 1.686, 5.672], [-7.436, -4.029, 6.098], [-11.709, -4.029, 6.098], [-2.092, 0.062, 6.098], [-6.365, 0.062, 6.098], [-7.548, -1.814, 6.079], [-8.618, -5.905, 6.079], [-2.204, 2.276, 6.079], [-3.275, -1.814, 6.079], [-8.468, -2.63, 7.49], [-9.539, -6.721, 7.49], [-3.124, 1.46, 7.49], [-4.195, -2.63, 7.49], [-8.579, -0.424, 7.68], [-9.65, -4.514, 7.68], [-3.235, 3.667, 7.68], [-4.306, -0.424, 7.68], [-6.374, -2.068, 8.067], [-10.647, -2.068, 8.067], [-11.718, -6.159, 8.067], [-5.303, 2.022, 8.067], [-7.543, -3.944, 8.267], [-11.816, -3.944, 8.267], [-2.199, 0.146, 8.267], [-6.472, 0.146, 8.267], [-7.41, -0.676, 9.541], [-8.481, -4.767, 9.541], [-12.754, -4.767, 9.541], [-3.137, -0.676, 9.541], [-8.58, -2.555, 9.714], [-9.651, -6.646, 9.714], [-3.236, 1.535, 9.714], [-4.307, -2.555, 9.714], [-5.301, -0.109, 10.127], [-6.373, -4.186, 10.14], [-10.642, -4.197, 10.126], [-1.021, -0.106, 10.12], [-6.475, -1.982, 10.315], [-10.746, -1.982, 10.301], [-11.81, -6.083, 10.302], [-5.405, 2.1, 10.29], [-7.421, -2.788, 11.61], [-11.689, -2.808, 11.566], [-2.05, 1.269, 11.592], [-6.338, 1.286, 11.582], [-7.507, -0.586, 11.778], [-8.587, -4.678, 11.762], [-12.836, -4.708, 11.767], [-3.212, -0.609, 11.759], [-5.309, -2.22, 12.207], [-9.585, -2.22, 12.188], [-10.649, -6.336, 12.198], [-4.211, 1.835, 12.135], [-5.406, -0.029, 12.326], [-6.491, -4.094, 12.353], [-10.76, -4.121, 12.326], [-1.112, -0.048, 12.324], [-6.329, -0.818, 13.676], [-7.406, -4.93, 13.63], [-11.674, -4.958, 13.722], [-2.007, -0.89, 13.661], [-7.536, -2.726, 13.875], [-11.782, -2.705, 13.747], [-2.096, 1.276, 13.837], [-6.378, 1.358, 13.821], [-8.496, -0.204, 14.174], [-9.602, -4.372, 14.143], [-3.101, 3.748, 14.131], [-4.181, -0.305, 14.1], [-5.408, -2.112, 14.465], [-9.645, -2.155, 14.39], [-10.717, -6.3, 14.455], [-4.207, 1.868, 14.239], [-12.787, -5.789, 16.238], [-14.462, -3.672, 16.271], [-15.422, -6.116, 16.22], [-16.519, -8.546, 15.936], [-16.947, -4.059, 16.247], [-18.006, -6.474, 16.217], [-18.957, -8.95, 16.439], [-19.918, -11.258, 16.319], [-20.515, -6.848, 16.324], [-21.515, -9.174, 15.804], [-22.463, -11.675, 16.022], [-24.055, -9.563, 16.381], [-13.007, -4.307, 18.457], [-14.623, -2.27, 18.488], [-15.595, -4.669, 18.439], [-16.573, -7.073, 18.392], [-13.999, -6.698, 18.347], [-18.173, -5.006, 18.418], [-19.136, -7.403, 18.464], [-20.152, -9.797, 18.504], [-17.523, -9.459, 18.478], [-21.725, -7.761, 18.439], [-22.67, -10.152, 18.383], [-21.119, -12.157, 18.462], [-12.793, -5.81, 20.595], [-14.394, -3.764, 20.595], [-15.375, -6.15, 20.595], [-16.356, -8.537, 20.595], [-16.976, -4.105, 20.595], [-17.957, -6.491, 20.595], [-18.938, -8.878, 20.595], [-19.918, -11.264, 20.595], [-20.539, -6.832, 20.595], [-21.52, -9.218, 20.595], [-22.5, -11.605, 20.595], [-24.102, -9.559, 20.595], [-13.0, -4.332, 22.722], [-14.601, -2.287, 22.722], [-15.582, -4.673, 22.722], [-16.562, -7.06, 22.722], [-13.98, -6.719, 22.722], [-18.164, -5.014, 22.722], [-19.144, -7.4, 22.722], [-20.125, -9.787, 22.722], [-17.543, -9.446, 22.722], [-21.726, -7.741, 22.722], [-22.707, -10.128, 22.722], [-21.106, -12.173, 22.722]]}, "run_times": ["search of a film's placings with PET-MAD (128 atoms): 99 s on 16 vCPUs (AMD EPYC).", "r²SCAN+rVV10 relaxation of a slab, 5 runs (48 to 128 atoms): 54 to 348 s each on 16 vCPUs (AMD EPYC)."]}